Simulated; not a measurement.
{"material": "Hf0.5Zr0.5O2 with Gd on 18.8% of the cation sites and compensating vacancies on 4.69% of the O sites, stress-free", "series": ["Hf0.5Zr0.5O2 with 6 X on cation sites and 3 anion vacancies, in a cell of 32 formula units, stress-free: the element X changes", "Hf0.5Zr0.5O2 with 2n Gd on cation sites and n anion vacancies, in a cell of 32 formula units, stress-free: the number n changes", "Fluorite oxides with 6 Gd on cation sites and 3 anion vacancies, in a cell of 32 formula units, stress-free: the host changes"], "method": "Plane-wave PAW DFT in our DFT code, with static nuclei, in a neutral periodic cell of 32 formula units, Hf13Zr13Gd6O61. Structures were searched with the learned potential PET-MAD, which also proposed the steps, and relaxed on r²SCAN+rVV10's forces at the k-point (¼, ¼, ¼). Values in r²SCAN, PBEsol and LDA are each relaxed again in that functional, on its own lattice, and HSE06's are single points on the r²SCAN+rVV10 structures. Energies, gaps and charges are taken on four k-points that include Γ, after a search for lower electronic states, which also tries spin in the main method, and in the others if the gap is narrow. A gap is between the last filled and the first empty level there, a defect's included. The smooth cutoff is centred at 570 eV, or 510 eV in HSE06. The cell's edges are free and its angles held. The polar phase's long axis is a, its polar and spacer layers alternate along b, and its polar axis is c. Space groups are those of the pure oxides. The starting state was tested for a plateau by relaxing its atoms further, towards 0.001 eV/Å, and then its cell if they moved, and any fall of over 0.5 meV per formula unit was kept. The reversed states and any minimum on a route weren't tested so. The cations are in one fixed quasi-random arrangement. The 4f shell of Gd is held in the core. Coordinations are Hoppe's effective ones, with their weighted bond lengths. The dopants' and vacancies' sites aren't searched again in the reversed state, so it can differ in energy. Uniform reversal is a climbing elastic band on which the rows of anions along c are held in step, as is the ions' net shift along a and b. The atoms are otherwise free. A barrier is its top over the starting state. That top wasn't tested for a second unstable direction, so a lower way may lie beside it. The polarisation is half the charge that a reversal moves along c, by Berry phases. Those phases, and the images' and the reversed state's energies, are at (¼, ¼, ¼). The steepest slope is the field along c at which the band's own path would run downhill throughout. Nothing is relaxed in a field, so it only estimates the intrinsic coercive field. Real films switch by nuclei and moving walls, at lower fields.", "known_errors": ["The checks against measurements give mean differences, for r²SCAN+rVV10 unless another method is named. Our marks were set beforehand. A value's is in brackets, and changes between compositions or stresses have to be within 50% of their size, with 80% going the right way.", "The polarisation by the tetragonal route, against spontaneous ones inferred from Y-doped HfO2 films: 12% off on 3 values (mark 20%). This met our marks.", "That polarisation, against √3 times the remanent one of (111) HfO2 films with Ce, Y or Zr: 2.1 times as large on 5 values (mark 20%); the changes are 46% off; 2 of 2 go the right way. This missed our marks. A remanent value counts only the part of a film that is polar and switches.", "The steepest slope of a uniform reversal's energy against its polarisation, on the route where it's least, against the coercive fields along c of (111) HfO2 films with Ce, Y or Zr: 7.7 times as large on 5 values (mark 50%). This missed our marks. Films switch by nuclei and moving walls.", "Barriers have no measured values. Other dopants weren't checked, nor the effects of vacancies or strain.", "VASP's r²SCAN+rVV10 differs by 4% on 22 barriers (of 74 meV per formula unit on average).", "In undoped crystals, on 24 barriers (of 106 meV per formula unit on average), the differences from the RPA are 5% for r²SCAN+rVV10, 7% for r²SCAN, 5% for PBEsol, 9% for LDA and 12% for HSE06.", "The free path is searched twice, the second time harder, and the lower sound one is kept. ", "Our DFT code warns that the Berry phases' mesh is coarse, but 2×2×4 k-points changed 15 polarisations by 0.3% at most.", "Another quasi-random arrangement of the dopants changed 48 uniform barriers by 11% on average, and 37 meV per formula unit at most."], "doubts": ["Some of these results are doubtful; see the notes after them."], "starting_state": {"r²SCAN+rVV10": {"a_b_c_A": [5.253, 5.141, 5.151], "volume_per_cation_site_A3": 34.78, "by_element": {"Gd": {"coordination": 6.7, "bond_A": 2.315, "bader_charge_e": 2.2}, "Hf": {"coordination": 6.5, "bond_A": 2.124, "bader_charge_e": 2.72}, "Zr": {"coordination": 6.3, "bond_A": 2.136, "bader_charge_e": 2.67}, "O": {"coordination": 3.3, "bond_A": 2.151, "bader_charge_e": -1.37}}, "mean_anion_shifts_from_fluorite_A": {"tetragonal_along_a": 0.295, "polar_along_c": 0.227, "antipolar_along_c": 0.215}}, "gap_eV": {"r²SCAN+rVV10": 4.22, "HSE06": 5.3}}, "uniform_reversal": {"by the tetragonal structure": {"motion": "The threefold oxygens go back through their fluorite sites, and the same layers end polar.", "no_band_to_a_reversed_state": "In r²SCAN+rVV10 the reversed state relaxed to a structure nearer to the tetragonal phase. It ended 0.39 Å rms from the pure tetragonal phase, with 6 atoms over 0.7 Å from its sites, and 29% of the way to the antipolar phase.", "r²SCAN+rVV10": {"tetragonal_minimum": "a distorted one, in which only 49% of the Hf and Zr that could have eight bonds keep them", "anions'_mean_travel_against_the_cations_A": 0.176, "effective_charge_of_an_anion_over_that_travel_e": -1.99, "images": {"charge_switched_uC_per_cm2": [0.0, 4.1, 8.9, 14.6, 20.9, 26.6, 30.8], "energy_meV_per_formula_unit": [0.0, 2.9, 5.1, 3.2, -4.1, -14.0, -18.8], "largest_force_left_eV_per_A": 0.08}}, "top": {"r²SCAN+rVV10": {"a_b_c_A": [5.233, 5.143, 5.155], "volume_per_cation_site_A3": 34.68, "by_element": {"Gd": {"coordination": 6.9, "bond_A": 2.325, "bader_charge_e": 2.2}, "Hf": {"coordination": 6.4, "bond_A": 2.125, "bader_charge_e": 2.72}, "Zr": {"coordination": 6.3, "bond_A": 2.137, "bader_charge_e": 2.68}, "O": {"coordination": 3.3, "bond_A": 2.154, "bader_charge_e": -1.37}}, "mean_anion_shifts_from_fluorite_A": {"tetragonal_along_a": 0.256, "polar_along_c": 0.17, "antipolar_along_c": 0.151}}, "gap_eV": {"r²SCAN+rVV10": 4.18, "HSE06": 5.25}}}, "with the layers changing roles": {"motion": "The spacer layers turn polar as the polar ones turn into spacers. Halfway is the Pbcn structure, or the tetragonal one where the antipolar shift vanishes.", "no_band_to_a_reversed_state": "In r²SCAN+rVV10 the reversed state relaxed to a structure nearer to the tetragonal phase. It ended 0.39 Å rms from the pure tetragonal phase, with 6 atoms over 0.7 Å from its sites, and 29% of the way to the antipolar phase."}, "across the cation planes": {"motion": "The threefold oxygens go on through a plane of cations, by the Pbcm structure. That moves charge the opposite way to the other two routes.", "no_band_to_a_reversed_state": "In r²SCAN+rVV10 the reversed state relaxed to a structure nearer to the tetragonal phase. It ended 0.35 Å rms from the pure tetragonal phase, with 5 atoms over 0.7 Å from its sites, and 43% of the way to the polar phase."}}, "notes_on_the_results": {"doubts": ["The cell that is listed as the polar phase is strongly distorted, and lies 33% of the way to the antipolar phase. The other energies count from it.", "Of two searches for the stress-free polar phase, before any neutral vacancy was added, the less distorted cell was kept, which lay 33% of the way to another phase or variant. The other, at 38%, was 24 meV per formula unit lower in r²SCAN+rVV10.", "In LDA, the polar phase distorted past our own limits for counting it as that phase, or changed its variant. It ended 0.33 Å rms from the pure polar phase, with 5 atoms over 0.7 Å from its sites, and 35% of the way to the antipolar phase."]}, "run_times": ["tighter r²SCAN+rVV10 relaxations of the phases in our DFT code, 12 runs (93 atoms): 64 to 174 s each on 8 vCPUs (AMD EPYC, Intel Xeon).", "one route's r²SCAN+rVV10 relaxations and elastic bands in our DFT code, with starts and steps from PET-MAD, 3 runs (93 atoms): 621 to 1,244 s each on 8 vCPUs (AMD EPYC).", "r²SCAN+rVV10 single points in our DFT code, with a search for lower electronic states and Bader charges (93 atoms): 668 s on 16 vCPUs (AMD EPYC).", "the phases, bands and saddle relaxed again in r²SCAN, in our DFT code, with steps from PET-MAD (93 atoms): 383 s on 8 vCPUs (AMD EPYC).", "tighter r²SCAN relaxations of the phases in our DFT code (93 atoms): 770 s on 8 vCPUs (Intel Xeon).", "r²SCAN single points in our DFT code, with a search for lower electronic states (93 atoms): 221 s on 16 vCPUs (AMD EPYC).", "the phases, bands and saddle relaxed again in PBEsol, in our DFT code, with steps from PET-MAD (93 atoms): 242 s on 8 vCPUs (AMD EPYC).", "tighter PBEsol relaxations of the phases in our DFT code (93 atoms): 628 s on 8 vCPUs (Intel Xeon).", "PBEsol single points in our DFT code, with a search for lower electronic states (93 atoms): 184 s on 16 vCPUs (AMD EPYC).", "the phases, bands and saddle relaxed again in LDA, in our DFT code, with steps from PET-MAD (93 atoms): 484 s on 8 vCPUs (AMD EPYC).", "tighter LDA relaxations of the phases in our DFT code (93 atoms): 125 s on 8 vCPUs (Intel Xeon).", "LDA single points in our DFT code, with a search for lower electronic states (93 atoms): 73 s on 16 vCPUs (AMD EPYC).", "HSE06 single points in our DFT code, with a search for lower electronic states (93 atoms): 52 s on one H200.", "r²SCAN+rVV10 single points in our DFT code, with a search for lower electronic states and Berry phases (93 atoms): 258 s on 16 vCPUs (AMD EPYC).", "r²SCAN+rVV10 single points in our DFT code, with a search for lower electronic states, 2 runs (93 atoms): 135 to 136 s each on 16 vCPUs (AMD EPYC)."]}